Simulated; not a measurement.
{"formula": "Bi2TeSe2", "space_group": "R-3m", "property": "point defect", "of": {"defect": "Ni on Bi's site"}, "method": {"name": "HSE06 supercell at one k-point, with the atoms held where r²SCAN+rVV10 left them after a search in PBEsol, and corrected for its size", "program": "VASP 6.6.1, with our DFT code for the band gap and the permittivities, and pydefect 0.10.1 for the correction", "known_error": "Twelve levels of V to Ni in five semiconductors, none an oxide or halide, lay 0.2 eV too near the valence band on average and up to 0.75."}, "notes": ["Charges from +1 to −3 were calculated, in a supercell of 50 atoms whose images lie 11.2 Å apart. There, at one mean-value k-point, away from Γ, VASP relaxed 25 defect structures with PBEsol, and then, with r²SCAN+rVV10, the best at each charge that the defect held. A relaxation stops, often at its first step in the second functional, once it is predicted to gain under 4 meV more in the first or 8 meV in the second, and that gain is counted. One that runs out of steps may have up to 50 meV left. The size correction (after Kumagai and Oba) uses a static permittivity of 16 to 104 by axis.", "Where Ni has a partly filled d or f shell, its levels are less sure, since its structures and spins are r²SCAN's, and a hybrid too can misplace such a shell.", "The remaining notes are on the crystal's structure and ground state.", "The ground state's two gaps alone don't show whether spin–orbit coupling has inverted the bands.", "Without spin–orbit coupling, the gap in r²SCAN+rVV10 of a compound of Pb, Bi or Po can be far wider than the real one, as it is in PbTe and Bi₂Te₃.", "With spin–orbit coupling a gap in r²SCAN+rVV10 is usually too narrow, unless the bands are inverted, so it needn't be nearer the real one than the gap without."], "caution": "Some of these results are doubtful; see the notes after them.", "values": {"host_band_gap_eV": 1.19, "stable_charges": [0, -1], "further_charges_may_be_stable": true, "transition_levels": [{"charges": "0/-1", "above_valence_band_eV": null, "below_conduction_band_eV": null}]}, "structure": {"cell": {"a": 4.236, "c": 29.873}, "sites": [["Bi", "6c", 0, 0, 0.4043], ["Te", "3a", 0, 0, 0], ["Se", "6c", 0, 0, 0.2122]], "relaxed_in": "r²SCAN+rVV10", "starting_structure": "a calculated one from the Materials Project"}, "ground_state": {"method": "r²SCAN+rVV10", "program": "our DFT code", "energy_above_hull_meV_per_atom": 41, "magnetic_order": "none"}, "notes_on_the_results": {"notes": ["VASP then ran HSE06 on six of the defect's structures and on the perfect cell, with the atoms held. Those are the states that were stable in r²SCAN or might become so, and the hybrid hasn't tested any other charge. The valence-band top is the perfect cell's highest level, moved by r²SCAN's step from its k-point to the true top, and the gap of 1.2 eV is HSE06's by our DFT code. These values leave out spin–orbit coupling, which narrows the ground state's gap by 0.92 eV.", "As the Fermi level rises through the gap, the defect's charge goes from 0 to −1. (0/−1) isn't settled: at a charge of 0, a further hole may well be held like the one before it, but this method can't show by how much. It isn't known whether the defect can turn positive.", "Counting from the valence-band top, the study from r²SCAN+rVV10's energies, in the same gap, has (+1/−1) at 0.21 eV; (−1/−3) at 1.13 eV.", "At a charge of −1, with two unpaired electrons and 82% of the atoms' spin on one Ni, it has 3 Se at 2.55 Å and 3 Te at 2.91 Å, where Bi had 3 Se at 2.87 Å and 3 Te at 3.24 Å, and lies 0.3 Å off the site.", "These further numbers aren't settled. By HSE06's own states, at +1, 0, −1, −2 and −3, (0/−1) lies 0.09 eV inside the valence band.", "Places off the site weren't searched at a charge of −1, and so small an ion may lie lower at one. Only the nearest neighbours are listed, so longer bonds may be left out.", "The remaining notes are on the crystal's structure and ground state.", "Another structure of this formula, one from the Materials Project in space group R3m, lies 40 meV per atom below the crystal."]}, "run_times": {"this_property": ["Our DFT code, r²SCAN single point, 2 runs (5 atoms): 6 s (81 k-points) and 6 s (338 k-points) on 4 vCPUs (Intel Xeon).", "Our DFT code, r²SCAN single point with band energies, 4 runs (5 atoms): from 5 s (121 k-points, bands at 4 k-points) to 8 s (81 k-points, bands at 59 k-points) on 4 vCPUs, summing to 26 s.", "Our DFT code, HSE06 single point with band energies (5 atoms, 100 k-points, bands at 7 k-points): 65 s on 16 vCPUs (AMD EPYC).", "Our DFT code, r²SCAN DFPT Γ-point phonons, permittivity and Born charges with their ground state (5 atoms, 200 k-points, 1,350-point k-mesh for the density and further k-points of its own for the field's response): 44 s on 16 vCPUs (AMD EPYC).", "pydefect, finite-size charge corrections, 36 runs: 2 to 5 s each on 4 vCPUs, summing to 99 s.", "Its runs, timed or not, include those on the perfect crystal, and the semilocal search for the defect's structures."]}}